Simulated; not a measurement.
{"formula": "FrAuUTe3", "space_group": "Cmcm", "property": "electric field gradients and quadrupole couplings", "method": {"name": "r²SCAN+rVV10", "program": "dft", "known_error": "These runs use the DFT code's usual PAW data, as the ground state did."}, "notes": ["The gradients are for atoms at rest. Vzz is the tensor's principal value of largest size. A coupling is the size of eQVzz/h, for the isotope's tabulated quadrupole moment Q (Stone, IAEA, INDC(NDS)-0833, 2021). A site's number counts its element's sites in the structure's order.", "Spin–orbit coupling is left out, which can move the gradients at and beside Au, U and Te. In our tests it moved some heavy elements' by next to nothing, and Bi's in Bi₂Se₃ by over half.", "We haven't compared a gradient at Fr with measurement, so the known error doesn't cover it.", "The gradients are those of the magnetic state, whose order, uneven filling of the orbitals or slight distortion can give a site a gradient or an asymmetry that the structure's symmetry forbids. Where it makes a site's atoms differ, the largest is given. An NQR line leaves out the hyperfine field of that order, which would split it.", "The remaining notes are on the crystal's structure and ground state.", "Nearly all the compounds of Fr from which the hull is built are copies of like elements' compounds, so a missing competing phase is likelier than usual.", "A partly filled 5f shell has several states in r²SCAN, and a calculation can end in one that is up to 0.1 eV per atom above the lowest, with another gap and another ranking of the magnetic orders.", "The ground state's moments on uranium are the spins alone, without the orbital moments that spin–orbit coupling brings. The real moments on uranium, and their order, may be quite different, or they may vanish.", "Spin–orbit coupling, which is left out, splits the 5f bands of uranium, and may change the band gap markedly.", "With moments on an open 5f shell, the gap in r²SCAN+rVV10 was typically one to two thirds of HSE06's in our tests, both without spin–orbit coupling, which may narrow them.", "r²SCAN+rVV10 can choose the wrong magnetic order, or give one to a crystal that really has none."], "caution": "Some of these results are doubtful; see the notes after them.", "values": {"sites": {"Fr": {"Vzz_1e21_V_per_m2": 12.0, "asymmetry": 0.39}, "Au": {"Vzz_1e21_V_per_m2": -4.89, "asymmetry": 0.19, "Vzz_axis": "along c", "isotope": "197Au", "quadrupole_coupling_size_MHz": 64.6, "highest_NQR_line_MHz": 32.5}, "U": {"Vzz_1e21_V_per_m2": null}, "Te1": {"Vzz_1e21_V_per_m2": -21.6, "asymmetry": 0.96}, "Te2": {"Vzz_1e21_V_per_m2": 27.1, "asymmetry": 0.19}}}, "structure": {"cell": {"a": 4.396, "b": 17.165, "c": 11.442}, "sites": [["Fr", "4c", 0, 0.2517, 0.25], ["Au", "4c", 0, 0.5384, 0.25], ["U", "4a", 0, 0, 0], ["Te", "4c", 0, 0.9378, 0.25], ["Te", "8f", 0, 0.3766, 0.5478]], "relaxed_in": "r²SCAN+rVV10", "starting_structure": "a guess, made by putting other elements into another crystal's structure, with its cell estimated from like compounds, by learned potentials and a fit to DFT's volumes"}, "ground_state": {"method": "r²SCAN+rVV10", "program": "dft", "energy_above_hull_meV_per_atom": 0, "magnetic_order": "antiferromagnetic"}, "notes_on_the_results": {"notes": ["In 10²¹ V/m², Vzz comes out as +18.4 (asymmetry 0.18) at U. That isn't given as a value, since the f shell may be partly filled, and this calculation can't be relied on for which of its orbitals are filled.", "By Löwdin's projections in the DFT code, Au's d orbitals hold 9.73 electrons, and dxy + dx²−y² − (dxz + dyz)/2 − dz² is +0.05, with z along the axis of Vzz. These counts move charge from anions to cations, so they compare only between sites with like neighbours, and to about 0.03 electron. A positive imbalance makes Vzz more positive, but uneven p orbitals, which aren't counted, often outweigh it.", "The gradient at Au is less sure than the known error says. Those of linear gold(I) were 11 to 38% too small, and those of square-planar gold(III) up to 1.9 mm/s off, most of all where the measured one is near zero.", "Where the asymmetry is near 1, Vzz's sign and axis say little."]}, "run_times": {"this_property": ["r²SCAN+rVV10 single point with electric field gradients (24 atoms, 48 k-points, spin-polarised): 4.3 min on 16 vCPUs (Intel Xeon).", "r²SCAN+rVV10 single point (24 atoms, 48 k-points, spin-polarised): 26 min on 16 vCPUs (Intel Xeon).", "Together these used 8.2 vCPU-hours."]}}